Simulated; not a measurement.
{"formula": "Li15Ge4", "space_group": "I-43d", "property": "Bader charges", "method": {"name": "r²SCAN, with Bader's analysis of the density", "program": "our DFT code", "known_error": "In our tests on over 100 crystals, our DFT code's and VASP's mean charges of an element differed by 0.01 e in the median, and by about 0.3 e at most, in perchlorates, where our DFT code's match a calculation with all the electrons."}, "notes": ["A Bader charge is not an oxidation state: in a salt it's usually smaller, and in an alloy it also counts how the atoms share the space.", "Our own script averages the atoms' charges, and gives any maximum of the density on a bond between two like atoms of a non-metal or metalloid to those atoms.", "Electrons between the atoms, as in an electride, count as an atom's unless the density has a maximum there."], "structure": {"cell": {"a": 10.676}, "sites": [["Li", "12a", 0.375, 0, 0.25], ["Li", "48e", 0.0372, 0.376, 0.1526], ["Ge", "16c", 0.2082, 0.2082, 0.2082]], "relaxed_in": "r²SCAN", "starting_structure": "a calculated one from the Materials Project"}, "values": {"mean_charges_e": {"Li": 0.84, "Ge": -3.16}, "mean_basin_volumes_Å3": {"Li": 4.0, "Ge": 60.9}}, "ground_state": {"method": "r²SCAN", "program": "our DFT code", "energy_above_hull_meV_per_atom": 0, "magnetic_order": "none"}, "run_times": {"this_property": ["Our DFT code, r²SCAN single point with Bader charges (38 atoms, 6×6×6 k-mesh): 24 s on 16 vCPUs (AMD EPYC)."]}}